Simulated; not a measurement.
{"series": "Defects on Ga's site in β-Ga2O3, at a charge of −1, as scatterers of heat", "what_changes": "the guest", "about": "These values are gathered from the members' own records, and the series may have further members that aren't given here. A pair of members is compared in the methods that have both. The methods disagree on it if two put it in opposite orders, each by more than any stated margin, and it's otherwise too close to tell if one is within that margin. Signs are counted likewise. A percentage is null where the mean size is within the margin. Agreement between methods doesn't show that they're right.", "quantities": [{"quantity": "the thermal resistivity that 1e20 defects per cm³ add at 300 K, in m K/kW", "methods_and_checks": ["Each value is from VASP's force constants in that method, our T-matrix for one defect, and phono3py's Boltzmann equation, with our own sum over the three lowest branches. HSE06 and PBEsol take part of their force constants from r²SCAN, so the three aren't independent. Scattering by free carriers is left out, and for dopants that give them the measured added resistivity is typically four times r²SCAN's. For other impurities r²SCAN's is typically off by a factor of 1.6, either way. Both missed our pass mark of 1.5. Defects nearly always lower the conductivity, so the tally of signs says little here."], "members": [{"member": "Be", "note": "It's at 4i (0.0907, 0, 0.295).", "r²SCAN": 4.55, "HSE06": 4.8, "PBEsol": 4.58}, {"member": "Mg", "note": "It's at 4i (0.3412, 0, 0.1853).", "r²SCAN": 2.37, "HSE06": 2.39, "PBEsol": 2.52}, {"member": "Ca", "note": "It's at 4i (0.3412, 0, 0.1853).", "r²SCAN": 6.43, "HSE06": 5.66, "PBEsol": 6.67}, {"member": "Ni", "note": "It's at 4i (0.3412, 0, 0.1853).", "r²SCAN": 1.54, "HSE06": 1.46, "PBEsol": 1.82}, {"member": "Zn", "note": "It's at 4i (0.0907, 0, 0.295).", "r²SCAN": 2.82, "HSE06": 2.83, "PBEsol": 2.98}, {"member": "Sr", "note": "It's at 4i (0.3412, 0, 0.1853).", "r²SCAN": 16.7, "HSE06": 15.6, "PBEsol": 17.9}, {"member": "Cd", "note": "It's at 4i (0.3412, 0, 0.1853).", "r²SCAN": 11.4, "HSE06": 10.7, "PBEsol": 11.9}, {"member": "Ba", "note": "It's at 4i (0.0907, 0, 0.295).", "r²SCAN": 34.4, "HSE06": 36.8, "PBEsol": 36.4}], "agreement": {"all methods": {"on_each_member's_sign": {"agree": 8, "disagree": 0}, "on_each_pair's_order": {"agree": 28, "disagree": 0}}, "HSE06 against r²SCAN": {"on_each_member's_sign": {"agree": 8, "disagree": 0}, "on_each_pair's_order": {"agree": 28, "disagree": 0}, "mean_difference": 0.00375, "mean_absolute_difference_as_percent_of_the_mean_size": 6.6, "mean_absolute_difference_in_changes_between_members_as_percent_of_their_mean_size": 9.7}, "PBEsol against r²SCAN": {"on_each_member's_sign": {"agree": 8, "disagree": 0}, "on_each_pair's_order": {"agree": 28, "disagree": 0}, "mean_difference": 0.57, "mean_absolute_difference_as_percent_of_the_mean_size": 5.7, "mean_absolute_difference_in_changes_between_members_as_percent_of_their_mean_size": 6.1}}}, {"quantity": "the fall in the conductivity, as a mean over directions, at 300 K with 1e20 defects per cm³, in per cent", "methods_and_checks": ["Each value is from VASP's force constants in that method, our T-matrix for one defect, and phono3py's Boltzmann equation, with our own sum over the three lowest branches. HSE06 and PBEsol take part of their force constants from r²SCAN, so the three aren't independent. Scattering by free carriers is left out, and for dopants that give them the measured added resistivity is typically four times r²SCAN's. For other impurities r²SCAN's is typically off by a factor of 1.6, either way. Both missed our pass mark of 1.5. Defects nearly always lower the conductivity, so the tally of signs says little here."], "members": [{"member": "Be", "note": "It's at 4i (0.0907, 0, 0.295).", "r²SCAN": 8.0, "HSE06": 7.3, "PBEsol": 7.3}, {"member": "Mg", "note": "It's at 4i (0.3412, 0, 0.1853).", "r²SCAN": 4.3, "HSE06": 3.8, "PBEsol": 4.2}, {"member": "Ca", "note": "It's at 4i (0.3412, 0, 0.1853).", "r²SCAN": 10.9, "HSE06": 8.5, "PBEsol": 10.3}, {"member": "Ni", "note": "It's at 4i (0.3412, 0, 0.1853).", "r²SCAN": 2.9, "HSE06": 2.3, "PBEsol": 3.0}, {"member": "Zn", "note": "It's at 4i (0.0907, 0, 0.295).", "r²SCAN": 5.1, "HSE06": 4.4, "PBEsol": 4.9}, {"member": "Sr", "note": "It's at 4i (0.3412, 0, 0.1853).", "r²SCAN": 24.2, "HSE06": 20.4, "PBEsol": 23.5}, {"member": "Cd", "note": "It's at 4i (0.3412, 0, 0.1853).", "r²SCAN": 17.8, "HSE06": 14.9, "PBEsol": 17.1}, {"member": "Ba", "note": "It's at 4i (0.0907, 0, 0.295).", "r²SCAN": 39.6, "HSE06": 37.7, "PBEsol": 38.5}], "agreement": {"margin": 1.0, "all methods": {"on_each_member's_sign": {"agree": 8, "disagree": 0}, "on_each_pair's_order": {"agree": 27, "disagree": 0, "too_close_to_tell": 1}}, "HSE06 against r²SCAN": {"on_each_member's_sign": {"agree": 8, "disagree": 0}, "on_each_pair's_order": {"agree": 27, "disagree": 0, "too_close_to_tell": 1}, "mean_difference": -1.69, "mean_absolute_difference_as_percent_of_the_mean_size": 12.0, "mean_absolute_difference_in_changes_between_members_as_percent_of_their_mean_size": 10.3}, "PBEsol against r²SCAN": {"on_each_member's_sign": {"agree": 8, "disagree": 0}, "on_each_pair's_order": {"agree": 27, "disagree": 0, "too_close_to_tell": 1}, "mean_difference": -0.5, "mean_absolute_difference_as_percent_of_the_mean_size": 3.7, "mean_absolute_difference_in_changes_between_members_as_percent_of_their_mean_size": 3.3}}}, {"quantity": "the guest's mean stiffness against being moved alone, as a change in per cent from that of the atom that it replaces", "methods_and_checks": ["Each value is from VASP's force constants in that method, our T-matrix for one defect, and phono3py's Boltzmann equation, with our own sum over the three lowest branches. HSE06 and PBEsol take part of their force constants from r²SCAN, so the three aren't independent. Scattering by free carriers is left out, and for dopants that give them the measured added resistivity is typically four times r²SCAN's. For other impurities r²SCAN's is typically off by a factor of 1.6, either way. Both missed our pass mark of 1.5."], "members": [{"member": "Be", "note": "It's at 4i (0.0907, 0, 0.295).", "r²SCAN": -51.0, "HSE06": -49.0, "PBEsol": -47.0}, {"member": "Mg", "note": "It's at 4i (0.3412, 0, 0.1853).", "r²SCAN": -29.0, "HSE06": -28.0, "PBEsol": -26.0}, {"member": "Ca", "note": "It's at 4i (0.3412, 0, 0.1853).", "r²SCAN": -13.0, "HSE06": -12.0, "PBEsol": -13.0}, {"member": "Ni", "note": "It's at 4i (0.3412, 0, 0.1853).", "r²SCAN": -19.0, "HSE06": -17.0, "PBEsol": -14.0}, {"member": "Zn", "note": "It's at 4i (0.0907, 0, 0.295).", "r²SCAN": -42.0, "HSE06": -42.0, "PBEsol": -41.0}, {"member": "Sr", "note": "It's at 4i (0.3412, 0, 0.1853).", "r²SCAN": -11.0, "HSE06": -8.0, "PBEsol": -8.0}, {"member": "Cd", "note": "It's at 4i (0.3412, 0, 0.1853).", "r²SCAN": -18.0, "HSE06": -16.0, "PBEsol": -17.0}, {"member": "Ba", "note": "It's at 4i (0.0907, 0, 0.295).", "r²SCAN": -36.0, "HSE06": -34.0, "PBEsol": -33.0}], "agreement": {"margin": 2.0, "all methods": {"on_each_member's_sign": {"agree": 8, "disagree": 0}, "on_each_pair's_order": {"agree": 25, "disagree": 0, "too_close_to_tell": 3}}, "HSE06 against r²SCAN": {"on_each_member's_sign": {"agree": 8, "disagree": 0}, "on_each_pair's_order": {"agree": 26, "disagree": 0, "too_close_to_tell": 2}, "mean_difference": 1.62, "mean_absolute_difference_as_percent_of_the_mean_size": 5.9, "mean_absolute_difference_in_changes_between_members_as_percent_of_their_mean_size": 5.9}, "PBEsol against r²SCAN": {"on_each_member's_sign": {"agree": 8, "disagree": 0}, "on_each_pair's_order": {"agree": 25, "disagree": 0, "too_close_to_tell": 3}, "mean_difference": 2.5, "mean_absolute_difference_as_percent_of_the_mean_size": 9.1, "mean_absolute_difference_in_changes_between_members_as_percent_of_their_mean_size": 11.5}}}]}